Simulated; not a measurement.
{"formula": "La2ScAlO6", "space_group": "P2_1/c", "property": "point defect", "of": {"defect": "Sc vacancy"}, "method": {"name": "DD-RSH-CAM supercell at one k-point, with the atoms held where r²SCAN left them after a search in PBEsol, and corrected for its size", "program": "VASP 6.6.1, with our DFT code for the band gap and the permittivities, and pydefect 0.10.1 for the correction"}, "notes": ["Charges from +3 to −3 were calculated, in a supercell of 80 atoms whose images lie 11.1 Å apart. There, at one mean-value k-point, away from Γ, VASP relaxed 57 defect structures with PBEsol, and then, with r²SCAN, the best at each charge that the defect held. A relaxation stops, often at its first step in the second functional, once it is predicted to gain under 4 meV more in the first or 8 meV in the second, and that gain is counted. One that runs out of steps may have up to 50 meV left. The size correction (after Kumagai and Oba) uses a static permittivity of 26 to 30 by axis.", "Each charge's spin was chosen at a k-point that splits degenerate levels, and in PBEsol unless another came close there, so a higher one may be the true one. Only the nearest neighbours are listed, so longer bonds may be left out.", "In our tests on nine oxides of Zn, Cd or main-group metals, DD-RSH-CAM's gap was always wider than the measured one, by 0.7 eV on average. So this gap may be too wide, and levels may lie nearer one edge or both than is given.", "The remaining notes are on the crystal's structure and ground state.", "The gap in r²SCAN is typically 20 to 30% too narrow, by our tests."], "caution": "Some of these results are doubtful; see the notes after them.", "structure": {"cell": {"a": 5.555, "b": 5.548, "c": 9.593, "beta": 125.12}, "sites": [["La", "4e", 0.257, 0.0227, 0.7509], ["Sc", "2a", 0, 0, 0], ["Al", "2d", 0.5, 0, 0.5], ["O", "4e", 0.1869, 0.0118, 0.2605], ["O", "4e", 0.2743, 0.7136, 0.0391], ["O", "4e", 0.3273, 0.2322, 0.0394]], "relaxed_in": "r²SCAN", "starting_structure": "a calculated one from the Alexandria database"}, "values": {"host_band_gap_eV": 6.93, "stable_charges": [3, 1, -3], "transition_levels": [{"charges": "+3/+1", "above_valence_band_eV": 1.28, "below_conduction_band_eV": 5.65}, {"charges": "+1/-3", "above_valence_band_eV": 1.98, "below_conduction_band_eV": 4.95}]}, "ground_state": {"method": "r²SCAN", "program": "our DFT code", "energy_above_hull_meV_per_atom": 17, "magnetic_order": "none"}, "notes_on_the_results": {"notes": ["VASP then ran DD-RSH-CAM on eight of the defect's structures and on the perfect cell, with the atoms held. Those are the states that were stable in r²SCAN or might become so, and the hybrid hasn't tested any other charge. The valence-band top is the perfect cell's highest level, moved by r²SCAN's step from its k-point to the true top, and the gap of 6.9 eV is DD-RSH-CAM's by our DFT code. DD-RSH-CAM's share of exact exchange falls from 100% at short range to 22% at long range, which is the inverse of the crystal's electronic permittivity, and is half way between at 0.3 Å.", "As the Fermi level rises through the gap, the defect's charge goes from +3 to +1, then −3. (+3/+1) lies 1.28 eV above the valence-band top and 5.65 eV below the conduction-band bottom. It takes more than one electron at once (negative U), and there the charge +2 lies 0.14 eV higher. (+1/−3) lies 1.98 eV above the valence-band top and 4.95 eV below the conduction-band bottom. It takes more than one electron at once (negative U), and there the charge 0 lies 0.20 eV higher, −1 lies 0.15 eV higher and −2 lies 0.15 eV higher.", "Counting from the valence-band top, the study from r²SCAN's energies, in HSE06's gap of 5.9 eV, has (+1/−3) unsettled at 1.18 eV.", "At a charge of −3, its 6 nearest O (at first 2.08 Å away) move about 0.1 Å outwards. At a charge of +1, one O atom nearby moves 1.6 Å towards the site, and then has 2 O at 1.45 to 1.49 Å. At a charge of +3, with four unpaired electrons and 79% of the atoms' spin on five O, one O atom nearby moves 1.5 Å, and then has 1 O at 1.34 Å.", "At a charge of +2, DD-RSH-CAM leaves a force of 1.8 eV/Å, net of any in the perfect cell, on an atom of a localised state that misses being stable by 0.14 eV, so that state might gain up to some tenths of an eV by relaxing.", "At a charge of +2 at least one starting structure didn't settle, or rearranged the whole cell, and is left out. At a charge of −1 or above, the vacancy's holes can bond the anions around it in many ways. So further starting structures brought those anions together, or moved one towards the empty site. The most promising new structures, if any, were also relaxed in r²SCAN, and count where it finds them clearly lower. A still lower one isn't ruled out. Much of the conduction-band bottom lies on La, whose 4f levels r²SCAN misplaces, so the defect's levels are less sure than usual."], "on_the_method": {"known_error": "This sort of defect wasn't checked systematically, but donors' levels deeper than 0.1 eV were 0.4 eV from measured ones on average, and anion vacancies' 0.2 eV."}}, "run_times": {"this_property": ["Our DFT code, r²SCAN DFPT permittivity and Born charges with their ground state (20 atoms, 36 k-points, further k-points of its own for the field's response): 17 s on 16 vCPUs (AMD EPYC).", "Our DFT code, RPA@r²SCAN dielectric matrix at one q-point with its ground state (20 atoms, 2 k-points, 1,009 empty bands, 150 eV screening cutoff): 28 s on 16 vCPUs (Intel Xeon).", "Our DFT code, DD-RSH-CAM single point (20 atoms, 24 k-points): 37 s on 16 vCPUs (AMD EPYC).", "Our DFT code, DD-RSH-CAM's screened stand-in single point with band energies (20 atoms, 24 k-points, bands at 4 k-points): 59 s on 16 vCPUs (AMD EPYC).", "Our DFT code, r²SCAN single point (20 atoms, 36 k-points): 9 s on 4 vCPUs (Intel Xeon).", "Our DFT code, HSE06 single point with band energies (20 atoms, 24 k-points, bands at 4 k-points): 1.7 min on 16 vCPUs (AMD EPYC).", "Our DFT code, r²SCAN single point with band energies (20 atoms, 72 k-points, bands at 4 k-points): 17 s on 4 vCPUs (Intel Xeon).", "Our DFT code, r²SCAN DFPT Γ-point phonons, permittivity and Born charges with their ground state (20 atoms, 36 k-points, further k-points of its own for the field's response): 44 s on 16 vCPUs (AMD EPYC).", "pydefect, finite-size charge corrections, 76 runs: 1 to 4 s each on 4 vCPUs, summing to 3.1 min.", "Its runs, timed or not, include those on the perfect crystal, and the semilocal search for the defect's structures."]}}